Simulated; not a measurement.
{"subject": "Si₃Ge with Pb on 4.17% of the Si sites (1.5×10²¹ cm⁻³)", "series": ["Dopants on 4.17% of the Si sites of Si₃Ge (1.5×10²¹ cm⁻³)", "Pb on Si in Si₃Ge"], "host": {"name": "Si₃Ge", "space_group": "P-4m2", "conventional_vectors_ang": {"a": [0.0, -3.886, 0.0], "b": [3.886, 0.0, 0.0], "c": [0.0, 0.0, 5.493]}, "about": "Its lattice was relaxed beforehand in our DFT code, with r²SCAN. It's an ordered model of an alloy whose real crystals are usually disordered.", "conduction_edge_at": "M", "valence_edge_at": "Γ"}, "cell": {"about": "One neutral dopant in a periodic cell with the undoped lattice, so the dopants form an ordered array, all of them substitutional, with no pairs, clusters or compensating defects. It doesn't show whether so much can be dissolved, or how much of it would be active in a real sample. In particular, one neutral dopant can't form a negative DX centre by taking another's electron.", "formula": "Ge8Si23Pb", "nearest_dopants_apart_ang": 9.5, "vectors_ang": [[0.0, 7.771, 5.493], [7.771, 0.0, -5.493], [0.0, 7.771, -5.493]]}, "structure": {"method": "r²SCAN in VASP 6.6.1 (our patched build), on a k-mesh of 3×3×3, through Γ, with our own optimiser. PBEsol first relaxed 12 starts with no symmetry in a cell of 64 atoms: the dopant on each of the 2 distinct sites, and on the best one or two, with its neighbours moved out or in, with a bond broken in either of two ways, and shaken. r²SCAN then relaxed the lowest few there, each with the symmetry that it nearly had, and the best once more with no symmetry and a bond stretched. The lowest, and up to three others that might be lower at this concentration, were then relaxed in this cell. A form with less symmetry is taken only if it's lower by about 0.03 eV. In r²SCAN, a dopant whose valence differs from the replaced atom's began with a moment, and unless one is given lost it, or was lower without it. A hybrid's own relaxation, which wasn't run, might trap a carrier that this leaves free.", "site": "Si 2g, beside 2 Si and 2 Ge", "point_group": "mm2", "keeps_the_site's_symmetry": true, "dopant's_move_ang": 0.0, "bonds_ang": ["Si 2.575", "Si 2.575", "Ge 2.610", "Ge 2.610"], "the_replaced_atom's_bonds_ang": ["Si 2.362", "Si 2.362", "Ge 2.396", "Ge 2.396"], "atoms_near_the_dopant_ang": ["Pb 0.000 0.000 0.000", "Si 2.121 0.000 1.460", "Si -2.121 0.000 1.460", "Ge 0.000 -2.116 -1.529", "Ge 0.000 2.116 -1.529", "Si 1.969 -1.961 2.717", "Si -1.969 1.961 2.717", "Si 1.969 1.961 2.717", "Si -1.969 -1.961 2.717", "Si 0.000 3.928 -0.005", "Si 0.000 -3.929 -0.005", "Si 3.935 0.000 -0.004", "Si -3.935 0.000 -0.004", "Si -1.964 -1.965 -2.841", "Si 1.964 -1.965 -2.841", "Si -1.964 1.965 -2.841", "Si 1.964 1.965 -2.841"], "other_forms": [{"energy_over_it_eV": 0.12, "site": "Si 1c, beside 4 Si", "point_group": "-42m", "keeps_the_site's_symmetry": true, "dopant's_move_ang": 0.0, "bonds_ang": ["Si 2.573", "Si 2.573", "Si 2.573", "Si 2.573"]}], "notes": ["Another site or form lies close, and the other methods might prefer it."]}, "lattice_strain": {"method": "r²SCAN in VASP 6.6.1 (our patched build): the doped cell's stress, less the undoped cell's and corrected for the plane waves' cutoff and the forces left on its atoms, over the host's stiffness. This is the strain that would free the cell, to first order, averaged over the dopant's orientations. It includes the free carriers' own effect. The bands below are at the undoped lattice, and the gap's further change is the undoped host's under this strain, in r²SCAN.", "known_error": "Against measured lattices, for 17 dopants in Si, Ge, diamond, GaAs, GaSb and two oxides, the median error in the strain over the dopants' density was 0.25 Å³, or 9%, with every sign right, which passed our check. In those oxides, Nb's in SrTiO₃ was 1% too large, and Sn's in In₂O₃ 37% too small. It has no layered host.", "mean_linear_strain_percent": 0.766, "by_axis_percent": {"across c": 0.765, "along c": 0.767}, "linear_strain_over_the_dopants'_density_ang3": 5.08, "gap's_further_change_eV": 0.046}, "bands": {"method": "Each method is a self-consistent run in VASP 6.6.1 (our patched build) on the structure above, with a Gaussian smearing of 0.08 eV and no spin–orbit coupling. Our own script unfolds its orbitals by projecting them on the host's Bloch states. A doped cell's band edge is where most of the weight of the host's edge state has gone, so the dopant's own states may lie in the gap beyond it. Where the dopant splits degenerate states, an edge or valley is the mean of those that fold onto one k-point of the cell. Changes are from the same cell with no dopant, and an edge's own shift is against the mean potential at the cores of the host's atoms beyond the dopant's neighbours. A share on an atom is that of the weight within all the atoms' spheres. Carriers count as free where over half of their orbital (or 35%, if that gives a whole number of them) lies on the host's few states nearest the edge, or nearly all on its nearest dozen, and the edge itself holds some. Two filled orbitals that share one such state evenly count as one. The plane waves reach 330 eV, with the PAW files Ge_GW, Pb_d_GW and Si_GW. HSE06 takes Pb_d for the dopant.", "known_error": "For 11 isovalent dopants in tetrahedral hosts and In₂O₃, HSE06's change of gap, with the lattice free, always had the measured sign, and a median error of 0.02 eV, or 18% (15 to 34% in the meta-GGAs). It missed our check on the differences between one host's dopants. In our tests on F in ZnO and Al in Si, a cutoff of 620 eV with finer grids moved the meta-GGAs' change of gap, Fermi level and mass by at most 1%. For Al in 54 atoms of Si, a finer k-mesh moved HSE06's by 3%, 1% and under 1%. The array's shape matters. For 147 dopants in two shapes of cell, scaled to one concentration, r²SCAN's change of gap differed by a median of 0.012 eV (28% of it), and for one in ten by over 0.04 eV, or more than its own size.", "HSE06, a screened hybrid": {"k_mesh": "2×2×2, shifted off Γ", "spin": "It was run without spin.", "outcome": "It gives no free carriers.", "undoped_gap_eV": 0.905, "gap_change_eV": -0.105, "conduction_edge": {"shift_eV": 0.009, "weight_kept_percent": 96, "on_the_dopant_percent": 2.0}, "valence_edge": {"shift_eV": 0.114, "weight_kept_percent": 92, "on_the_dopant_percent": 7.7, "split_between": [{"shift_eV": 0.094, "weight_percent": 46}, {"shift_eV": 0.135, "weight_percent": 45}]}, "gap_between_the_cell's_filled_and_empty_bands_at_the_k_points_run_eV": 0.78, "next_valleys": [{"band": "conduction", "at": "0.33 of the way from Γ to Z", "from_the_edge_when_undoped_eV": 0.18, "change_eV": -0.018}], "conduction_band_at_the_level_that_one_electron_for_each_dopant_would_reach": {"slope_over_the_undoped_band's": 1.0, "at_each_pair_of_k_points": [0.98, 0.98, 1.01, 1.01], "with_only_the_seven_nearest_put_down_to_the_array": 0.99, "with_the_array's_own_slowing": 0.98, "weight_kept_percent": 95, "on_the_dopant_percent": 4.1, "mostly_in_its_shell": "s", "on_the_replaced_atom_when_undoped_percent": 3.0}}, "r²SCAN, a meta-GGA": {"k_mesh": "6×6×6, shifted off Γ", "spin": "It was run without spin.", "outcome": "It gives no free carriers.", "undoped_gap_eV": 0.553, "gap_change_eV": -0.086, "conduction_edge": {"shift_eV": 0.019, "weight_kept_percent": 95, "on_the_dopant_percent": 1.8}, "valence_edge": {"shift_eV": 0.104, "weight_kept_percent": 91, "on_the_dopant_percent": 7.6}, "gap_between_the_cell's_filled_and_empty_bands_at_the_k_points_run_eV": 0.45, "next_valleys": [{"band": "conduction", "at": "0.33 of the way from Γ to Z", "from_the_edge_when_undoped_eV": 0.189, "change_eV": -0.023}], "conduction_band_at_the_level_that_one_electron_for_each_dopant_would_reach": {"slope_over_the_undoped_band's": 1.0, "at_each_pair_of_k_points": [0.98, 0.98, 1.01, 1.01], "with_only_the_seven_nearest_put_down_to_the_array": 0.99, "with_the_array's_own_slowing": 0.97, "weight_kept_percent": 95, "on_the_dopant_percent": 4.3, "mostly_in_its_shell": "s", "on_the_replaced_atom_when_undoped_percent": 3.0}}, "TASK, a meta-GGA made for band gaps": {"k_mesh": "6×6×6, shifted off Γ", "spin": "It was run without spin.", "outcome": "It gives no free carriers.", "undoped_gap_eV": 0.756, "gap_change_eV": -0.093, "conduction_edge": {"shift_eV": 0.021, "weight_kept_percent": 96, "on_the_dopant_percent": 1.9}, "valence_edge": {"shift_eV": 0.114, "weight_kept_percent": 92, "on_the_dopant_percent": 7.6}, "gap_between_the_cell's_filled_and_empty_bands_at_the_k_points_run_eV": 0.643, "next_valleys": [{"band": "conduction", "at": "0.33 of the way from Γ to Z", "from_the_edge_when_undoped_eV": 0.254, "change_eV": -0.033}], "conduction_band_at_the_level_that_one_electron_for_each_dopant_would_reach": {"slope_over_the_undoped_band's": 0.99, "at_each_pair_of_k_points": [0.96, 0.97, 1.02, 1.01], "with_only_the_seven_nearest_put_down_to_the_array": 0.98, "with_the_array's_own_slowing": 0.97, "weight_kept_percent": 95, "on_the_dopant_percent": 4.6, "mostly_in_its_shell": "s", "on_the_replaced_atom_when_undoped_percent": 3.0}}, "LAK, a meta-GGA made for gaps and bonding": {"k_mesh": "6×6×6, shifted off Γ", "spin": "It was run without spin.", "outcome": "It gives no free carriers.", "undoped_gap_eV": 0.929, "gap_change_eV": -0.121, "conduction_edge": {"shift_eV": 0.013, "weight_kept_percent": 96, "on_the_dopant_percent": 2.0}, "valence_edge": {"shift_eV": 0.134, "weight_kept_percent": 91, "on_the_dopant_percent": 8.3, "split_between": [{"shift_eV": 0.108, "weight_percent": 46}, {"shift_eV": 0.162, "weight_percent": 45}]}, "gap_between_the_cell's_filled_and_empty_bands_at_the_k_points_run_eV": 0.781, "next_valleys": [{"band": "conduction", "at": "0.33 of the way from Γ to Z", "from_the_edge_when_undoped_eV": 0.156, "change_eV": -0.02}], "conduction_band_at_the_level_that_one_electron_for_each_dopant_would_reach": {"slope_over_the_undoped_band's": 1.0, "at_each_pair_of_k_points": [0.97, 0.98, 1.02, 1.01], "with_only_the_seven_nearest_put_down_to_the_array": 0.99, "with_the_array's_own_slowing": 0.97, "weight_kept_percent": 95, "on_the_dopant_percent": 4.4, "mostly_in_its_shell": "s", "on_the_replaced_atom_when_undoped_percent": 3.0}}, "agreement": "The methods agree on the number of free carriers. At the undoped lattice the gap narrows in HSE06, r²SCAN, TASK and LAK."}, "run_times": ["PBEsol relaxation of a doped cell in VASP, 12 runs (64 atoms): 166 to 400 s each on 8 vCPUs (AMD EPYC, Intel Xeon).", "r²SCAN relaxation of a doped cell in VASP, 2 runs (64 atoms): 367 to 452 s each on 16 vCPUs (AMD EPYC).", "r²SCAN relaxation of a doped cell in VASP (64 atoms): 667 s on 32 vCPUs (AMD EPYC).", "r²SCAN relaxation of a doped cell in VASP, 2 runs (32 atoms): 272 to 391 s each on 8 vCPUs (AMD EPYC, Intel Xeon).", "r²SCAN stress of the doped cell in VASP (32 atoms): 454 s on 16 vCPUs (Intel Xeon).", "r²SCAN stress of the undoped cell in VASP (32 atoms): 697 s on 8 vCPUs (AMD EPYC).", "r²SCAN bands of the doped cell in VASP (32 atoms): 403 s on 16 vCPUs (Intel Xeon).", "r²SCAN bands of the undoped cell in VASP (32 atoms): 266 s on 16 vCPUs (AMD EPYC).", "TASK bands of the doped cell in VASP (32 atoms): 368 s on 16 vCPUs (AMD EPYC).", "TASK bands of the undoped cell in VASP (32 atoms): 283 s on 16 vCPUs (Intel Xeon).", "LAK bands of the doped cell in VASP (32 atoms): 359 s on 16 vCPUs (AMD EPYC).", "LAK bands of the undoped cell in VASP (32 atoms): 211 s on 16 vCPUs (Intel Xeon).", "HSE06 bands of the doped cell in VASP (32 atoms): 402 s on 16 vCPUs (Intel Xeon).", "HSE06 bands of the undoped cell in VASP (32 atoms): 631 s on 16 vCPUs (AMD EPYC)."]}